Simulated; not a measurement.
{"formula": "CePtBr6", "space_group": "C2/m", "property": "electric field gradients and quadrupole couplings", "method": {"name": "r²SCAN+rVV10", "program": "dft", "known_error": "In our tests on 74 crystals, 83 quadrupole couplings of various elements lay typically 10% from the measured ones, and within 25% four times in five, though small ones can be far off."}, "notes": ["The gradients are for atoms at rest. Vzz is the tensor's principal value of largest size. A coupling is the size of eQVzz/h, for the isotope's tabulated quadrupole moment Q (Stone, IAEA, INDC(NDS)-0833, 2021). A site's number counts its element's sites in the structure's order.", "Spin–orbit coupling is left out, which can move the gradients at and beside Ce and Pt. In our tests it moved some heavy elements' by next to nothing, and Bi's in Bi₂Se₃ by over half.", "The remaining notes are on the crystal's structure and ground state.", "r²SCAN leaves the 4f electron of trivalent Ce at the Fermi level, which can make an insulator a metal. A partly filled 4f shell has several states in r²SCAN, and a calculation can end in one that is up to 0.1 eV per atom above the lowest.", "With spin–orbit coupling a gap in r²SCAN+rVV10 is usually too narrow, so it needn't be nearer the real one than the gap without."], "caution": "Some of these results are doubtful; see the notes after them.", "values": {"sites": {"Ce": {"Vzz_1e21_V_per_m2": null}, "Pt": {"Vzz_1e21_V_per_m2": null}, "Br1": {"Vzz_1e21_V_per_m2": 6.53, "asymmetry": 0.34, "Vzz_axis": "towards a neighbouring Ce", "isotope": "79Br", "quadrupole_coupling_size_MHz": 48.7, "highest_NQR_line_MHz": 24.8}, "Br2": {"Vzz_1e21_V_per_m2": 40.4, "asymmetry": 0.53, "Vzz_axis": "towards a neighbouring Pt", "isotope": "79Br", "quadrupole_coupling_size_MHz": 302, "highest_NQR_line_MHz": 158}}}, "structure": {"cell": {"a": 7.028, "b": 11.042, "c": 6.751, "beta": 100.52}, "sites": [["Ce", "2a", 0, 0, 0], ["Pt", "2c", 0, 0, 0.5], ["Br", "4i", 0.3587, 0, 0.225], ["Br", "8j", 0.144, 0.1619, 0.7289]], "relaxed_in": "r²SCAN+rVV10", "starting_structure": "a calculated one from the Alexandria database"}, "ground_state": {"method": "r²SCAN+rVV10", "program": "dft", "energy_above_hull_meV_per_atom": 119, "magnetic_order": "none"}, "notes_on_the_results": {"notes": ["In 10²¹ V/m², Vzz comes out as +16.5 (asymmetry 0.90) at Ce. That isn't given as a value, since the f shell may be partly filled, and this calculation can't be relied on for which of its orbitals are filled.", "In 10²¹ V/m², Vzz comes out as −23.4 (asymmetry 0.23) at Pt. That isn't given as a value, since it's what is left of large parts that cancel, on which our codes have disagreed.", "By Löwdin's projections, Br1's p orbital along the axis of Vzz holds 1.68 electrons, and the two across it 1.80 each on average; Br2's p orbital along the axis of Vzz holds 1.53 electrons, and the two across it 1.83 each on average. These counts move charge from anions to cations, so they compare only between sites with like neighbours, and to about 0.03 electron. In our tests such counts followed large changes of a gradient, but not always those of about 10%.", "Where the asymmetry is near 1, Vzz's sign and axis say little.", "The remaining notes are on the crystal's structure and ground state.", "In our tests on compounds of Rh, Ir, Pd, Pt or Au with oxygen or a halogen, so narrow a gap in r²SCAN+rVV10 was typically 45 to 65% narrower than HSE06's, which may itself be too wide.", "Its Ce comes out tetravalent, with no moment, which is doubtful in a compound without N, O, F or Cl: in our tests Ce was trivalent in all 30 such compounds that had a gap and a measured structure, though most of their formulas ask for that. So the real crystal, if it exists, may have moments on Ce, and then a narrower gap or none, whatever the method's usual error."]}, "run_times": {"this_property": ["r²SCAN+rVV10 single point with electric field gradients (8 atoms, 180 k-points): 90 s on 4 vCPUs (Intel Xeon).", "r²SCAN+rVV10 single point (8 atoms, 180 k-points): 50 s on 4 vCPUs (Intel Xeon).", "Together these used 9.3 vCPU-minutes."]}}